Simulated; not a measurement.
{"formula": "Y3PdSi3", "space_group": "Imm2", "property": "plasma frequency and Fermi velocity", "method": {"name": "r²SCAN", "program": "The DFT code and BoltzTraP2 26.3.1", "known_error": "In our tests on 28 metals, its plasma frequencies missed the measured ones by 13% in the median and were mostly too high, most of all in the magnets Fe and FeSn, at 1.7 and 2.6 times the measured."}, "notes": ["BoltzTraP2 interpolated the bands from 627 irreducible k-points. The sums over the Fermi surface are at 300 K, without spin–orbit coupling. The plasma frequency is Drude's, unscreened. All electrons are taken to have one mean free path λ, which isn't calculated. Correlations that make electrons heavier are left out.", "These are the figures of the magnetic order that is given, and can change much with that order."], "caution": "The crystal's structure or ground state is in some doubt; see the notes after the results.", "structure": {"cell": {"a": 3.942, "b": 4.206, "c": 17.928}, "sites": [["Y", "2a", 0, 0, 0], ["Y", "2a", 0, 0, 0.3688], ["Y", "2b", 0, 0.5, 0.6863], ["Pd", "2b", 0, 0.5, 0.1195], ["Si", "2a", 0, 0, 0.5374], ["Si", "2a", 0, 0, 0.8309], ["Si", "2b", 0, 0.5, 0.2496]], "relaxed_in": "r²SCAN", "starting_structure": "a guess, made by putting other elements into a known structure and scaling its cell"}, "values": {"plasma_frequency_eV": 2.76, "rms_fermi_velocity_1e5_m_per_s": 3.2, "resistivity_times_mean_free_path_1e-16_ohm_m2": 22.1, "lowest_plasma_frequency_eV": 1.84, "highest_plasma_frequency_eV": 3.43, "resistivity_times_mean_free_path_along_best_axis_1e-16_ohm_m2": 15.8, "resistivity_times_mean_free_path_along_worst_axis_1e-16_ohm_m2": 45.2, "spin_polarisation_of_current_percent": 20}, "ground_state": {"method": "r²SCAN", "program": "dft", "energy_above_hull_meV_per_atom": 62, "magnetic_order": "ferromagnetic", "kind_of_order_is_decided_in_this_method": false}, "notes_on_the_results": {"notes": ["The plasma frequency is 3.43 eV along a, 2.79 along b and 1.84 along c, with a root mean square of 2.76.", "The resistivity times λ is 15.8 × 10⁻¹⁶ Ω m² along a, 20.0 along b and 45.2 along c, with a harmonic mean of 22.1.", "The mean plasma frequency is 2.14 eV for the majority spin and 1.75 eV for the minority spin, which add in squares. In these sums the two spins have 0.33 and 0.28 states per eV and atom, with root-mean-square velocities of 3.38 and 2.97 × 10⁵ m/s. With one relaxation time, the current's spin polarisation is 20%, in favour of the majority spin.", "The remaining notes are on the crystal's structure and ground state.", "The crystal lies 62 meV per atom above another structure of this formula, one from Alexandria in space group C2/m.", "The magnetic order is undecided, since the lowest states are too close to rank with confidence. DFT often gives a metal weak moments that the real one lacks, so this one's may not be real."]}, "run_times": {"this_property": ["r²SCAN single point with band energies, 5 runs (7 atoms, 640 k-points, spin-polarised): from 23 s (bands at 98 k-points) to 76 s (bands at 627 k-points) on 16 vCPUs, summing to 3.5 min.", "BoltzTraP2, band interpolation and Boltzmann transport, 3 runs (7 atoms): from 3 s (10 bands, 98 irreducible k-points) to 5 s (10 bands, 627 irreducible k-points) on 4 vCPUs (AMD EPYC), summing to 13 s.", "Together these used 58 vCPU-minutes."]}}